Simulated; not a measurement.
{"formula": "ZrTiTe4", "space_group": "C2/m", "property": "orbital make-up of the electronic states", "method": {"name": "r²SCAN+rVV10, with Löwdin's projections of the states", "program": "our DFT code", "known_error": "In our tests on 61 crystals, our DFT code and VASP agreed within 0.05 eV on a centre and 1 point on a share nine times in ten, but another choice of orbitals often changes a share by 10 to 60% of itself, and typically moves a centre by 0.1 eV, or by 0.3 for an early metal's d and 0.7 for a metal's p."}, "notes": ["Our DFT code projects the states on free atoms' orbitals, made orthogonal by Löwdin's method, and our own script averages over energy, so counts and shares are approximate.", "A shell's centre is the mean energy of the middle 80% of its filled states, over all its element's atoms, and its marks are the means around their 10% and 90% points. Its count includes its share of the bonds, so a formally empty shell has one too.", "Energies are from the Fermi level, and states are counted down to −17 eV. A shell may have gaps between its marks, so its centre is a mean and needn't be a level. Weight in a distant band can pull a mark far out, and the centre too.", "Densities of states are of both spins, and are converged to about 5%, except beside narrow peaks and in dips. Those at the Fermi level are averaged over about 0.1 eV, so beside a steep edge they take in its tail.", "The rest of the states lies in shells that aren't named, such as most elements' outer s, or in no orbital, as between the atoms. Most metals' empty p shells aren't projected on, so their neighbours' counts and shares take in part of that weight.", "These states are calculated without spin–orbit coupling, which would split Te 5p."], "structure": {"cell": {"a": 14.926, "b": 3.884, "c": 6.754, "beta": 116.72}, "sites": [["Zr", "2a", 0, 0, 0], ["Ti", "2d", 0, 0.5, 0.5], ["Te", "4i", 0.1282, 0, 0.7842], ["Te", "4i", 0.3683, 0, 0.6917]], "relaxed_in": "r²SCAN+rVV10", "starting_structure": "a calculated one from the Alexandria database"}, "values": {"filled_shells": {"Zr 4d": {"electrons_per_atom": 2.9, "centre_eV": null, "lower_mark_eV": null, "upper_mark_eV": -1.1}, "Ti 3d": {"electrons_per_atom": 2.8, "centre_eV": -2.39, "lower_mark_eV": -5.5, "upper_mark_eV": -0.9}, "Te 5s": {"electrons_per_atom": 1.8, "centre_eV": -11.15, "lower_mark_eV": -11.9, "upper_mark_eV": -8.6}, "Te 5p": {"electrons_per_atom": 4.4, "centre_eV": -2.75, "lower_mark_eV": -4.5, "upper_mark_eV": -1.1}}, "states_at_the_fermi_level_per_eV_per_atom": 0.32, "mean_states_per_eV_per_atom_in_ranges_from_the_fermi_level": {"−1.5 to 0 eV": 0.46, "−0.3 to 0 eV": 0.21, "0 to 0.3 eV": 0.48, "0 to 1.5 eV": 0.76}, "shares_at_the_fermi_level_percent": {"Ti 3d": 42, "Te 5p": 32, "Zr 4d": 22, "Te 5s": 1, "the rest": 3}, "states_at_the_fermi_level_per_eV_per_atom_of_its_element": {"Zr 4d": 0.41, "Ti 3d": 0.79, "Te 5s": 0.005, "Te 5p": 0.15}}, "ground_state": {"method": "r²SCAN+rVV10", "program": "our DFT code", "energy_above_hull_meV_per_atom": 15, "magnetic_order": "none"}, "notes_on_the_results": {"notes": ["Part of Zr 4d lies far down, among the s bands, which pull its lower mark down to −7.7 eV, and can pull its centre too, which comes out at −2.81 eV, so neither is given as a value.", "Within 1.5 eV of the Fermi level the density of states, per eV and atom and averaged over about 0.1 eV, is highest (1.50) at +1.05 eV. It stays above half of that from +0.93 to +1.23 eV. Within 1.5 eV of the Fermi level it is lowest (0.19) at −0.25 eV."]}, "run_times": {"this_property": ["Our DFT code, r²SCAN+rVV10 single point with density of states (6 atoms, 600 k-points, 3,564-point k-mesh for the density of states): 40 s on 16 vCPUs (AMD EPYC)."]}}